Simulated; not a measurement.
{"material": "amorphous Si₂N₂O", "defect": "Hf in place of Si", "method": "These results are calculated by density functional theory, in the hybrid HSE06 unless a key names another functional. The film is modelled by 6 periodic cells, with no surface, which were chosen from 32 for a low energy, a wide gap and few dangling bonds. First the learned potential PET-MAD-S 1.6 quenched 1 from the melt at about 60 K/ps, with springs to keep hot anions from pairing; learned NEP potentials quenched 5 from the melt at about 4 K/ps and a chosen density, with springs against gas molecules, and the learned PET-MAD-S 1.6 annealed those. r²SCAN then aged each by keeping whichever of over 100 local disturbances lowered it, and r²SCAN+rVV10 relaxed it to zero stress. Plain r²SCAN then relaxed its atoms once more. Each site is a random Si atom of a cell. The film only relaxes about the defect, and isn't melted or annealed with it, so an impurity that was there during growth may be bonded otherwise. Our plane-wave PAW DFT code relaxed each charge at fixed volume and spin, first in r²SCAN (500 eV) from distorted starts and from the neighbouring charges' structures, and then in HSE06 (450 eV) from the best of those, at the k-point (¼, ¼, ¼), with Γ too for the band edges. Spin–orbit coupling and zero-point motion are left out. Charged cells have Kumagai and Oba's correction, and vertical levels that of Gake et al., both in our own code, with the film's dielectric constants from perturbation theory in r²SCAN, at Γ in one to three of its cells.", "known_error": "In our tests, mostly on vacancies, H and main-group guests in oxides and nitrides, a site's thermodynamic level in HSE06 moved by 0.05 eV in VASP at the same structures (root mean square), by 0.2 in a cell four times as large, and by 0.2 with 60% more starts, which moved a mean of six sites by 0.1. Most hardly moved, and a few by 1 eV or more. Those starts moved HSE06's vertical levels by 0.4 eV, and formation energies in both HSE06 and r²SCAN by 0.2, apart from two sites in Si₃N₄. Where we compared them, HSE06's gaps of such cells lay from about 1.5 eV under measured ones (SiO₂ and AlN) to about 1 over (Nb₂O₅), so whether a level near an edge is in a real film's gap isn't settled.", "check_against_measurements": "We found no measured level of an identified defect in an amorphous nitride. In HSE06, eleven vertical levels in amorphous oxides were 0.9 eV from measured absorption, photoemission and detrapping energies (root mean square), which misses our bar of 0.6, though an absorption also has the attraction that these leave out. The error in a change was 1.2 eV, against 2.1 for predicting none. HSE06's thermodynamic levels in two silicate glasses failed against redox potentials in melts: under 80% of pairs were in order, and changes were worse than predicting none. A melt compensates each charge and these cells don't, and the errors follow the defect's charge, by about 1 eV for each unit.", "definitions": "A level is the Fermi level at which two relaxed charges are equal in energy, whatever barrier lies between them. A vertical level keeps the atoms of its first charge, and has no attraction between electron and hole. Each method's edges are its own highest filled and lowest empty levels of the same cell with nothing added. They can be tail states, and they and the film's own traps can lie on the miscoordinated atoms that a fast quench leaves. U is the level at which a charge gains an electron less that at which it loses one. It is given only at sites where every carrier is on or beside the defect, and the spin on the Hf changes in both steps with no bond between anions made or broken, so its mean needn't be the difference of the mean levels. A carrier counts as spread if under about half of it lies in a sphere of 15 atoms' volume. So small a cell can't hold a shallow, hydrogen-like state. A state with no unpaired electron is spin-restricted. Each method has its own state of each charge, which is the lowest that it found, except that one with a spread carrier has to be 0.7 eV lower to count, and one with a carrier trapped elsewhere 0.5 eV. Charges that weren't tried can be lower, as the film itself can trap further carriers. A bond is any contact within 0.45 Å of the covalent radii's sum that no third atom bridges at over 80°. Formation energies have the Fermi level at the method's own valence edge, and exchange atoms with hcp Hf and Si. They leave out what the glass itself gained, where undoing the defect shows a gain. If the Hf held all the change, its formal valence would be the charge plus 4. An atom's spin or share is that in its Voronoi cell.", "charges_tried": ["+1", "0", "−1"], "site": "6 of 6", "place_angstrom": [0.99, 6.46, 6.71], "bonds_of_the_Si_that_was_there_in_r2scan": "O at 1.55, N at 1.72, N at 1.76, O at 1.87 Å", "the_host_cells_atoms_by_number_of_bonds_in_r2scan": {"N": {"3": 44}, "O": {"2": 20, "3": 2}, "Si": {"4": 42, "5": 2}}, "structure_before_relaxing_made_from_the_r2scan_host": {"lattice_angstrom": [[10.602, 0.083, -0.054], [0.084, 11.062, -0.032], [-0.054, -0.032, 10.816]], "positions_angstrom": {"N1": [1.18, 4.73, 6.43], "N2": [1.58, 5.72, 3.87], "N3": [7.95, 3.45, 2.6], "N4": [6.39, 2.63, 0.89], "N5": [0.71, 10.54, 4.69], "N6": [7.68, 6.04, 6.36], "N7": [5.09, 1.87, 3.32], "N8": [0.5, 0.35, 10.41], "N9": [1.75, 10.67, 7.6], "N10": [3.73, 3.99, 5.15], "N11": [10.57, 3.55, 3.62], "N12": [10.17, 7.51, 6.52], "N13": [0.47, 1.92, 6.33], "N14": [1.13, 6.64, 10.46], "N15": [5.77, 1.3, 9.47], "N16": [9.42, 2.08, 1.14], "N17": [5.32, 9.5, 9.59], "N18": [10.58, 5.58, 1.64], "N19": [3.13, 9.51, 5.32], "N20": [6.38, 7.42, 2.72], "N21": [7.07, 0.59, 7.64], "N22": [2.62, 10.17, 10.61], "N23": [6.09, 7.38, 8.45], "N24": [8.04, 8.15, 4.47], "N25": [5.72, 9.97, 3.44], "N26": [0.22, 8.9, 9.09], "N27": [7.38, 8.5, 0.16], "N28": [8.34, 10.9, 10.56], "N29": [8.08, 9.09, 7.98], "N30": [3.73, 8.57, 7.42], "N31": [8.54, 4.3, 10.58], "N32": [3.04, 10.73, 2.77], "N33": [9.77, 10.49, 6.89], "N34": [2.86, 6.34, 1.61], "N35": [1.71, 4.02, 0.22], "N36": [4.87, 0.29, 1.04], "N37": [4.46, 8.61, 1.33], "N38": [9.27, 6.07, 4.09], "N39": [8.59, 10.11, 2.65], "N40": [3.58, 7.42, 9.87], "N41": [3.68, 2.65, 10.72], "N42": [8.71, 1.93, 9.42], "N43": [9.44, 1.37, 3.97], "N44": [8.12, 6.32, 1.61], "O45": [0.46, 10.69, 2.09], "O46": [4.87, 2.58, 7.28], "O47": [5.35, 7.4, 5.78], "O48": [2.03, 2.79, 8.4], "O49": [5.41, 4.29, 3.02], "O50": [7.57, 10.56, 5.29], "O51": [3.0, 5.02, 9.05], "O52": [4.33, 0.14, 7.2], "O53": [5.16, 5.25, 7.16], "O54": [7.67, 3.92, 7.96], "O55": [6.46, 3.69, 5.6], "O56": [5.51, 6.3, 0.45], "O57": [1.63, 7.01, 8.02], "O58": [2.65, 6.65, 5.86], "O59": [9.03, 3.58, 5.77], "O60": [1.61, 8.43, 3.27], "O61": [1.81, 1.58, 1.53], "O62": [2.93, 3.52, 2.62], "O63": [3.9, 7.56, 3.81], "O64": [10.26, 3.92, 8.35], "O65": [10.0, 8.79, 0.72], "O66": [9.3, 6.73, 10.06], "Si67": [0.83, 3.27, 7.41], "Si68": [1.46, 5.56, 0.87], "Si69": [4.6, 0.22, 2.77], "Si70": [0.49, 0.11, 6.39], "Si71": [4.19, 3.35, 3.59], "Si72": [10.58, 5.25, 3.33], "Si73": [7.97, 6.9, 3.22], "Si74": [5.02, 3.87, 6.34], "Si75": [5.09, 8.48, 2.91], "Si76": [1.33, 10.3, 9.33], "Si77": [4.08, 7.1, 0.64], "Si78": [2.56, 2.9, 1.18], "Si79": [10.09, 2.6, 5.0], "Si80": [8.82, 3.58, 9.04], "Si81": [7.42, 0.81, 9.34], "Si82": [8.55, 9.61, 0.88], "Si83": [2.66, 3.58, 9.68], "Si84": [7.76, 4.31, 6.38], "Si85": [2.15, 9.88, 3.95], "Si86": [10.47, 7.86, 10.28], "Si87": [4.6, 8.18, 8.77], "Si88": [8.03, 3.11, 0.84], "Si89": [3.24, 10.12, 6.94], "Si90": [9.8, 8.94, 7.67], "Si91": [5.43, 1.14, 7.81], "Si92": [4.38, 9.95, 0.17], "Si93": [2.38, 5.04, 5.22], "Si94": [8.05, 10.49, 6.83], "Si95": [1.72, 11.09, 1.07], "Si96": [9.41, 2.57, 2.75], "Si97": [3.81, 7.97, 5.78], "Si98": [6.9, 8.67, 9.28], "Si99": [6.31, 2.99, 2.57], "Si100": [2.34, 6.48, 9.31], "Si101": [8.84, 7.02, 5.48], "Si102": [10.1, 10.91, 3.35], "Si103": [6.14, 6.57, 6.96], "Si104": [2.43, 7.05, 3.11], "Si105": [5.16, 1.74, 0.12], "Si106": [7.42, 9.69, 3.92], "Si107": [9.22, 5.72, 0.52], "Si108": [6.75, 7.16, 1.07], "Si109": [9.57, 1.02, 10.62], "Hf110": [0.99, 6.46, 6.71]}}, "gap_in_hse06_ev": 4.62, "gap_in_r2scan_ev": 3.67, "levels": [{"charges": "+1/0", "above_valence_edge_in_hse06_ev": 1.04, "below_conduction_edge_in_hse06_ev": 3.58, "above_valence_edge_in_r2scan_ev": 0.47, "notes_on_hse06": ["Here a carrier lies mainly on the film's atoms beyond the defect's first neighbours at charge +1, in a trap that the film has anyway or that the defect made."]}, {"charges": "0/−1", "above_valence_edge_in_hse06_ev": 2.86, "below_conduction_edge_in_hse06_ev": 1.76, "above_valence_edge_in_r2scan_ev": 2.16, "notes_on_hse06": ["Here a carrier lies mainly on the film's atoms beyond the defect's first neighbours at charge −1, in a trap that the film has anyway or that the defect made."]}], "vertical_levels": [{"from_charge": "0", "to_charge": "−1", "above_valence_edge_in_hse06_ev": 4.06, "below_conduction_edge_in_hse06_ev": 0.56}], "states_in_hse06": [{"charge": "+1", "unpaired_electrons": 1, "carriers": "some trapped elsewhere in the film", "lowest_of_the_charges_tried_at_fermi_levels": "below 1.04 eV", "formation_energy_in_r2scan_ev": -2.14, "correction_included_in_hse06_ev": 0.5, "bonds_of_the_added_Hf": "O at 1.86, N at 2.02, N at 2.12, O at 2.20, N at 2.42 Å", "atoms_with_most_spin": [{"atom": "N32", "spin": 0.8, "from_the_added_atom_angstrom": 5.7, "bonds": "Si at 1.71, Si at 1.73 Å"}], "unpaired_electrons_tried_in_either_method": [1], "starts": {"HSE06": 3, "r²SCAN": 9}, "largest_force_ev_per_angstrom": 0.033, "relaxed_positions_of_atoms_that_moved_over_0.15_angstrom": {"N1": [1.29, 4.5, 6.36], "N2": [1.59, 5.81, 4.05], "N7": [5.27, 1.88, 3.31], "N8": [0.39, 0.39, 10.24], "N10": [3.87, 3.88, 5.13], "N12": [9.83, 7.76, 6.6], "N15": [5.66, 1.18, 9.49], "N19": [3.07, 9.35, 5.38], "N21": [7.01, 0.73, 7.61], "N29": [7.93, 9.27, 8.07], "N32": [3.27, 10.88, 3.34], "N33": [9.69, 10.6, 6.99], "N42": [8.53, 2.01, 9.54], "O47": [5.49, 7.47, 5.83], "O58": [3.03, 6.45, 5.86], "O61": [2.01, 1.42, 1.51], "Si69": [4.77, 0.27, 2.84], "Si90": [9.63, 9.03, 7.74], "Si93": [2.55, 4.91, 5.27], "Si95": [1.49, 11.17, 0.79], "Si101": [8.68, 7.13, 5.52], "Hf110": [0.87, 6.58, 6.23]}}, {"charge": "0", "unpaired_electrons": 0, "lowest_of_the_charges_tried_at_fermi_levels": "above 1.04 eV and below 2.86 eV", "formation_energy_in_r2scan_ev": -1.68, "bonds_of_the_added_Hf": "O at 1.86, N at 2.01, N at 2.13, O at 2.20, N at 2.41 Å", "unpaired_electrons_tried_in_either_method": [0], "starts": {"HSE06": 1, "r²SCAN": 8}, "largest_force_ev_per_angstrom": 0.018, "relaxed_positions_of_atoms_that_moved_over_0.15_angstrom": {"N1": [1.27, 4.53, 6.36], "N2": [1.58, 5.79, 4.04], "N10": [3.84, 3.87, 5.13], "N12": [9.82, 7.76, 6.6], "N19": [3.04, 9.35, 5.39], "N21": [7.02, 0.73, 7.6], "N29": [7.94, 9.27, 8.07], "N32": [3.13, 10.75, 2.98], "N38": [9.34, 6.19, 4.16], "N42": [8.59, 1.99, 9.5], "O58": [3.04, 6.45, 5.85], "Si90": [9.64, 9.04, 7.74], "Si93": [2.53, 4.91, 5.27], "Si95": [1.56, 11.15, 0.9], "Si101": [8.67, 7.13, 5.52], "Hf110": [0.87, 6.62, 6.19]}}, {"charge": "−1", "unpaired_electrons": 1, "carriers": "some trapped elsewhere in the film", "lowest_of_the_charges_tried_at_fermi_levels": "above 2.86 eV", "formation_energy_in_r2scan_ev": 0.48, "correction_included_in_hse06_ev": 0.05, "bonds_of_the_added_Hf": "O at 1.94, N at 2.07, N at 2.15, O at 2.24, N at 2.25, N at 2.42 Å", "atoms_with_most_spin": [{"atom": "Si73", "spin": 0.62, "from_the_added_atom_angstrom": 4.9, "bonds": "N at 1.68, N at 1.75, N at 1.75 Å"}], "other_minima": [{"uncorrected_energy_over_this_in_hse06_ev": 0.53, "unpaired_electrons": 1, "carriers": "on or beside the defect"}], "unpaired_electrons_tried_in_either_method": [1], "starts": {"HSE06": 3, "r²SCAN": 6}, "largest_force_ev_per_angstrom": 0.021, "relaxed_positions_of_atoms_that_moved_over_0.15_angstrom": {"N1": [1.38, 4.49, 6.35], "N2": [1.78, 5.72, 4.0], "N7": [5.24, 1.85, 3.29], "N8": [0.39, 0.39, 10.27], "N10": [3.95, 3.88, 5.13], "N12": [9.83, 7.88, 6.54], "N18": [10.6, 5.67, 1.76], "N19": [3.02, 9.32, 5.41], "N20": [6.1, 7.42, 2.56], "N21": [7.02, 0.73, 7.57], "N24": [7.94, 7.99, 4.27], "N29": [7.96, 9.3, 8.1], "N32": [3.24, 10.69, 3.06], "N33": [9.71, 10.65, 7.01], "N37": [4.26, 8.68, 1.28], "N38": [9.89, 6.13, 4.63], "N42": [8.57, 2.02, 9.52], "N44": [7.98, 6.27, 1.67], "O47": [5.5, 7.46, 5.81], "O50": [7.63, 10.4, 5.28], "O54": [7.79, 4.03, 7.98], "O55": [6.6, 3.62, 5.66], "O56": [5.45, 6.41, 0.28], "O57": [1.45, 6.9, 7.86], "O58": [3.08, 6.45, 5.89], "O61": [1.93, 1.51, 1.47], "O64": [10.36, 3.78, 8.34], "O66": [9.21, 6.76, 10.19], "Si67": [0.97, 3.19, 7.38], "Si72": [10.73, 5.28, 3.46], "Si73": [7.4, 6.64, 3.29], "Si75": [4.96, 8.6, 2.83], "Si90": [9.66, 9.06, 7.73], "Si93": [2.63, 4.91, 5.31], "Si95": [1.53, 11.18, 0.83], "Si100": [2.19, 6.48, 9.17], "Hf110": [0.85, 6.65, 6.03]}}]}